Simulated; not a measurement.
{"formula": "Hf3SbS8", "space_group": "R-3m", "property": "plasma frequency and Fermi velocity", "method": {"name": "r²SCAN+rVV10", "program": "The DFT code and BoltzTraP2 26.3.1", "known_error": "In our tests on 28 metals, its plasma frequencies missed the measured ones by 13% in the median and were mostly too high, most of all in the magnets Fe and FeSn, at 1.7 and 2.6 times the measured."}, "notes": ["BoltzTraP2 interpolated the bands from 518 irreducible k-points. The sums over the Fermi surface are at 300 K, without spin–orbit coupling. The plasma frequency is Drude's, unscreened. All electrons are taken to have one mean free path λ, which isn't calculated. Correlations that make electrons heavier are left out."], "values": {"plasma_frequency_eV": 1.99, "rms_fermi_velocity_1e5_m_per_s": 4.98, "resistivity_times_mean_free_path_1e-16_ohm_m2": 62.5, "lowest_plasma_frequency_eV": 0.38, "highest_plasma_frequency_eV": 2.43, "resistivity_times_mean_free_path_along_best_axis_1e-16_ohm_m2": 42.2, "resistivity_times_mean_free_path_along_worst_axis_1e-16_ohm_m2": null}, "structure": {"cell": {"a": 7.351, "c": 17.873}, "sites": [["Hf", "9d", 0.5, 0, 0.5], ["Sb", "3b", 0, 0, 0.5], ["S", "6c", 0, 0, 0.2463], ["S", "18h", 0.1639, 0.8361, 0.0863]], "relaxed_in": "r²SCAN+rVV10", "starting_structure": "a calculated one from the Alexandria database"}, "ground_state": {"method": "r²SCAN+rVV10", "program": "dft", "energy_above_hull_meV_per_atom": 49, "magnetic_order": "none"}, "notes_on_the_results": {"notes": ["The plasma frequency is 2.43 eV in the ab plane and 0.38 along c, with a root mean square of 1.99. On their own k-mesh, these sums have 0.14 states per eV and atom at the Fermi level.", "The resistivity times λ is 42.2 × 10⁻¹⁶ Ω m² in the ab plane and 1600 along c, with a harmonic mean of 62.5. A product of over 999 isn't given as a value, since it is only rough, and the k-mesh's noise can make it far too low.", "The remaining notes are on the crystal's structure and ground state.", "The crystal's relaxation began in space group C2/m with 12 atoms in the primitive cell, and ended within 0.03 Å of the higher symmetry of space group R-3m.", "The ground state's Fermi level lies about 0.4 eV below a gap of about 0.6 eV, with 1 hole between them for every 12 atoms."]}, "run_times": {"this_property": ["r²SCAN+rVV10 single point with band energies, 5 runs (12 atoms, 168 k-points): from 15 s (bands at 86 k-points) to 53 s (bands at 518 k-points) on 16 vCPUs (Intel Xeon), summing to 3.0 min.", "BoltzTraP2, band interpolation and Boltzmann transport, 3 runs (12 atoms, 1 band): from 2 s (86 irreducible k-points) to 3 s (205 irreducible k-points) on 4 vCPUs (AMD EPYC), summing to 7 s.", "Together these used 48 vCPU-minutes."]}}